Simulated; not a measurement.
{"formula": "LiGe2N3", "space_group": "Cmc2_1", "property": "Seebeck coefficient against doping and temperature", "of": {"carriers": "holes"}, "method": {"name": "Boltzmann equation at a constant relaxation time, on HSE06's bands with spin–orbit coupling, as our own script fitted them to its levels and r²SCAN's", "program": "The DFT code and BoltzTraP2 26.3.1", "known_error": "In our only tests with gaps over 1 eV in r²SCAN, on three oxides and TiCoSb, whose gaps reach 2.2 eV, it fell short of all 14 measured coefficients, typically by a third."}, "notes": ["BoltzTraP2 interpolated the bands from 235 k-points that symmetry leaves distinct, and misses further points near the edges by about 2 meV.", "Each mass is that of one parabolic band with as many holes and the same conductivity or Seebeck coefficient.", "The values without an axis are for grains of all orientations side by side.", "While one sign of carrier conducts, the coefficient depends on how the relaxation time changes with energy, and not on its length. The second set of values has scattering in proportion to the density of states, which in doped crystals missed measurements by more, nearly always falling short, and sometimes had the wrong sign.", "Doping only moves the Fermi level in the static crystal's bands, which is crude at 10²¹ per cm³. Phonon drag and polarons are left out, and whether the crystal can be so doped or so heated isn't calculated.", "The remaining notes are on the crystal's structure and ground state.", "The gap in r²SCAN is typically 20 to 30% too narrow, by our tests."], "caution": "Some of these results are doubtful; see the notes after them.", "values": {"net_doping_per_cm3": [1e+18, 1e+19, 1e+20, 1e+21], "seebeck_coefficient_microvolt_per_K": {"300 K": [632, 436, 262, 157], "600 K": [805, 607, 411, 230], "900 K": [857, 659, 461, 266]}, "seebeck_coefficient_with_scattering_by_density_of_states_microvolt_per_K": {"300 K": [509, 313, 130, 10], "600 K": [666, 468, 274, 106], "900 K": [757, 559, 362, 180]}, "seebeck_coefficient_by_axis_microvolt_per_K": {"a": {"300 K": [701, 505, 324, 188], "600 K": [852, 654, 457, 267], "900 K": [898, 700, 502, 305]}, "b": {"300 K": [669, 472, 288, 149], "600 K": [800, 602, 405, 217], "900 K": [844, 646, 448, 252]}, "c": {"300 K": [609, 413, 240, 152], "600 K": [792, 594, 399, 222], "900 K": [846, 648, 450, 256]}}, "conductivity_over_relaxation_time_1e18_per_ohm_m_s": {"300 K": [0.016, 0.16, 1.5, 11], "600 K": [0.0089, 0.089, 0.88, 7.8], "900 K": [0.0065, 0.065, 0.64, 6.1]}, "conductivity_over_relaxation_time_by_axis_1e18_per_ohm_m_s": {"a": {"300 K": [0.0054, 0.054, 0.55, 5.5], "600 K": [0.0047, 0.047, 0.47, 4.6], "900 K": [0.0042, 0.042, 0.42, 4.1]}, "b": {"300 K": [0.011, 0.11, 1.1, 9.0], "600 K": [0.0066, 0.066, 0.65, 5.8], "900 K": [0.0046, 0.046, 0.46, 4.3]}, "c": {"300 K": [0.033, 0.32, 2.8, 18], "600 K": [0.015, 0.15, 1.5, 13], "900 K": [0.011, 0.11, 1.1, 9.9]}}, "fermi_level_below_the_valence_band_top_eV": {"300 K": [-0.12, -0.06, 0.01, 0.09], "600 K": [-0.34, -0.22, -0.1, 0.03], "900 K": [-0.58, -0.4, -0.22, -0.04]}, "conductivity_mass_in_electron_masses": {"300 K": [1.7, 1.7, 1.9, 2.6], "600 K": [3.2, 3.2, 3.2, 3.6], "900 K": [4.3, 4.3, 4.4, 4.6]}, "seebeck_mass_in_electron_masses": {"300 K": [2.9, 3.0, 3.5, 6.5], "600 K": [5.6, 5.6, 5.7, 6.2], "900 K": [5.6, 5.6, 5.6, 5.6]}, "highest_power_factor_over_relaxation_time_1e10_W_per_m_K2_s": {"300 K": 27, "600 K": 41, "900 K": 43}, "doping_at_that_power_factor_per_cm3": {"300 K": 1e+21, "600 K": 1e+21, "900 K": 1e+21}, "seebeck_coefficient_at_that_power_factor_microvolt_per_K": {"300 K": 157, "600 K": 230, "900 K": 266}, "gap_of_these_bands_eV": 4.37}, "structure": {"cell": {"a": 9.542, "b": 5.514, "c": 5.046}, "sites": [["Li", "4a", 0, 0.158, 0], ["Ge", "8b", 0.1635, 0.3332, 0.4952], ["N", "4a", 0, 0.2016, 0.5971], ["N", "8b", 0.1874, 0.3518, 0.1269]], "relaxed_in": "r²SCAN", "starting_structure": "a calculated one from the Materials Project"}, "ground_state": {"method": "r²SCAN", "program": "dft", "energy_above_hull_meV_per_atom": 0, "magnetic_order": "none"}, "notes_on_the_results": {"notes": ["The bands are r²SCAN's, corrected by a fit to HSE06's own levels at 46 k-points. Near the edges the fit misses a point that is left out of it by about 2 meV, on average.", "The bands have a gap of 4.37 eV, against a gap of 3.48 eV in r²SCAN with spin–orbit coupling.", "Within 0.3 eV of their top, the valence bands have maxima at Γ (one valley), at Γ (one valley, 0.06 eV lower), at a point near k = (0.32, 0.01, 0.47) (one valley, in one spin–orbit branch, 0.11 eV lower), at the zone-boundary point k = (0.5, 0.5, 0) (2 valleys, 0.11 eV lower) and further off at other points. Here k is in the reciprocal axes of the conventional cell. Valleys with a barrier of under 15 meV between them count as one. Where the coupling parts the spins, a valley that is named for a point may lie beside it.", "The highest power factor is sought among the dopings of 10¹⁷ to 10²¹ per cm³ that give the coefficient the carriers' own sign, and leave the Fermi level within 0.5 eV of the gap. At 300, 600 and 900 K it is still rising at one of those limits."]}, "run_times": {"this_property": ["r²SCAN+SOC single point with band energies, 4 runs (12 atoms, 72 k-points): from 8 s (bands at 12 k-points) to 30 s (bands at 147 k-points) on 16 vCPUs (AMD EPYC), summing to 73 s.", "r²SCAN+SOC single point with band energies (12 atoms, 72 k-points, bands at 4 k-points): 18 s on 4 vCPUs (AMD EPYC).", "Gaussian-process model of a hybrid's correction to the bands, 3 runs: 2 s each on 4 vCPUs (Intel Xeon), summing to 6 s.", "HSE06+SOC single point with band energies, 2 runs (12 atoms, 36 k-points, light settings): 64 s (bands at 15 k-points) and 81 s (bands at 19 k-points) on 16 vCPUs (AMD EPYC).", "BoltzTraP2, band interpolation and Boltzmann transport (12 atoms, 14 bands, 235 irreducible k-points): 7 s on 4 vCPUs (Intel Xeon).", "BoltzTraP2, band interpolation and search for valleys (12 atoms, 14 bands, 235 irreducible k-points): 3 s on 4 vCPUs (Intel Xeon).", "Together these used 60 vCPU-minutes."]}}